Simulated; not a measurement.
{"formula": "Gd6NpO12", "space_group": "R-3", "property": "magnetic ordering temperature, exchange couplings and magnons", "method": {"name": "r²SCAN+U (U = 1 eV on Np) fit to collinear orders' energies, with a classical Monte Carlo", "program": "The DFT code and UppASD 6.0.2", "known_error": "Our tests had too few crystals with such spins to give its error."}, "notes": ["These values belong to the calculated collinear order, which may well not be the real one, and another order would have others.", "The couplings are from the energies of collinear orders, with the relaxed crystal held. 25 runs were made, in cells of up to 38 atoms. The k-meshes have 18 to 54 points.", "The Curie–Weiss temperature is much rougher than an ordering temperature, and can have the wrong sign where couplings compete.", "The model leaves out the spins' dipolar energy, which matters where they order at a few kelvin.", "With a U the couplings and magnons may still be too strong. Classical spins order too low, which can hide that in the temperature.", "The remaining notes are on the crystal's structure and ground state.", "The ground state's moments on neptunium are the spins alone, without the orbital moments that spin–orbit coupling brings. The real moments on neptunium, and their order, may be quite different, or they may vanish.", "With spin–orbit coupling a gap in r²SCAN+U is usually too narrow, so it needn't be nearer the real one than the gap without.", "r²SCAN+U can choose the wrong magnetic order, or give one to a crystal that really has none."], "caution": "Some of these results are doubtful; see the notes after them.", "values": {"curie_temperature_K": null}, "structure": {"cell": {"a": 10.045, "c": 9.532}, "sites": [["Gd", "18f", 0.0406, 0.2529, 0.6428], ["Np", "3a", 0, 0, 0], ["O", "18f", 0.0325, 0.2224, 0.3997], ["O", "18f", 0.0389, 0.1937, 0.8885]], "relaxed_in": "r²SCAN+U (U = 1 eV on Np)", "starting_structure": "a guess, made by putting other elements into another crystal's structure, and relaxing or resizing it with learned potentials"}, "ground_state": {"method": "r²SCAN+U", "program": "dft", "energy_above_hull_meV_per_atom": 0, "magnetic_order": "ferrimagnetic", "kind_of_order_is_decided_in_this_method": false}, "notes_on_the_results": {"notes": ["Because of the f moments of Np, none of the figures below is given as a value.", "They are fitted to E = −Σ J e·e over pairs of unit vectors, so a positive J favours parallel spins. There are 16 couplings, out to 6.6 Å, which take in those of longer bonds. Of the couplings, 3 are too small to tell from none, and taken as none. The fit has no separate term for one bond within that reach, at 6.57 Å, so its coupling is either missing or taken in by others. The fit misses the energies by 0.01 meV per spin, where those energies span 5.2 meV per spin. The spins are Gd 7.0 and Np 1.0 μB, by the orders' net moments. Spin–orbit coupling is left out, and the functional describes the f moments of Np badly, so what follows may be far from the truth. One of the orders lies 0.41 meV per spin below the calculated order.", "The chief couplings in meV, each with the first atom's number of such neighbours and how their spins lie: Gd–Gd −0.94 (2 at 3.60 Å, opposed), −1.20 (1 at 3.65 Å, opposed), −0.69 (2 at 3.68 Å, parallel), −0.69 (2 at 3.73 Å, opposed), −0.27 (2 at 4.09 Å, parallel), +0.03 (1 at 4.26 Å, opposed), −0.02 (2 at 5.56 Å, opposed), −0.01 (2 at 5.56 Å, parallel), +0.02 (1 at 6.30 Å, opposed), +0.01 (2 at 6.41 Å, parallel); Gd–Np +0.28 (1 at 3.71 Å, half opposed), +0.82 (1 at 4.14 Å, half opposed), +0.01 (1 at 6.57 Å, half opposed).", "All of one atom's couplings add up to: Gd +2.54, Np 0.00 meV. In such a sum each counts as positive where it favours this order. In the model, parallel spins lie 2.9 meV per spin above this order, with the structure held.", "Cooled in UppASD, the model ends in a spiral or canted state, 0.82 meV per spin below this order. That gain is 43.1% of the cooled state's energy. In that state the Gd–Gd pairs at 3.68 Å that are parallel in this order have a mean cosine of +0.31, and the Gd–Np pairs at 4.14 Å that are opposed in this order have a mean cosine of +1.00.", "In a classical Monte Carlo (UppASD) the cooled state orders at 8.6 K, against 15 K in mean field. That state isn't the collinear order that was calculated. The Curie–Weiss temperature is −23 K for these classical spins. In a ferrimagnet the Curie–Weiss temperature describes only the susceptibility far above the transition, and says little about the transition itself.", "With the same couplings, quantum spins that all had one S would have mean-field and Curie–Weiss temperatures (S + 1)/S times as large as these classical ones. But the model's moments differ in size, and if the real spins do too, no such factor holds.", "The remaining notes are on the crystal's structure and ground state.", "The magnetic order is undecided, since the lowest states are too close to rank with confidence."]}, "run_times": {"this_property": ["r²SCAN+U single point, 3 runs (19 atoms, 54 k-points, spin-polarised): 98 s to 2.4 min each on 4 vCPUs (Intel Xeon), summing to 5.7 min.", "r²SCAN+U single point, 22 runs (spin-polarised): from 22 s (19 atoms, 54 k-points) to 4.0 min (38 atoms, 24 k-points) on 16 vCPUs, summing to 35 min.", "UppASD, classical Heisenberg Monte Carlo temperature scan with the model's ground state (7 spins and 69 couplings per cell, supercells of some thousands of spins): 59 s on 16 vCPUs (AMD EPYC).", "Together these used 10 vCPU-hours."]}}